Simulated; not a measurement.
{"formula": "Bi2Sb2Te3Se3", "space_group": "R3m", "property": "Mössbauer parameters", "of": {"nucleus": "121Sb"}, "method": {"name": "r²SCAN+rVV10", "program": "dft", "known_error": "In our tests its isomer shifts missed 16 measured ones by 0.5 mm/s on average, and its quadrupole couplings missed 83 measured ones of various elements, three of them Sb's, by 10% in the median."}, "notes": ["The parameters are for atoms at rest. Velocities are for the γ ray of 37.13 keV. The coupling is eQVzz, for the ground level's tabulated quadrupole moment Q of −543 mb (Stone, IAEA, INDC(NDS)-0833, 2021). A site's number counts its element's sites in the structure's order.", "The isomer shift is against InSb, from the density at the nucleus by a straight line that is fitted to the measured shifts of 16 sites. In our tests that line put InSb itself at +0.47 mm/s, and not at zero. How well it ranks similar crystals hasn't been tested.", "Spin–orbit coupling is left out, which can move the gradients at and beside Bi, Sb and Te. In our tests it moved some heavy elements' by next to nothing, and Bi's in Bi₂Se₃ by over half.", "The remaining notes are on the crystal's structure and ground state.", "The ground state's two gaps alone don't show whether spin–orbit coupling has inverted the bands.", "Without spin–orbit coupling, the gap in r²SCAN+rVV10 of a compound of Pb, Bi or Po can be far wider than the real one, as it is in PbTe and Bi₂Te₃.", "With spin–orbit coupling a gap in r²SCAN+rVV10 is usually too narrow, unless the bands are inverted, so it needn't be nearer the real one than the gap without."], "structure": {"cell": {"a": 4.212, "c": 60.521}, "sites": [["Bi", "3a", 0, 0, 0], ["Bi", "3a", 0, 0, 0.4959], ["Sb", "3a", 0, 0, 0.1018], ["Sb", "3a", 0, 0, 0.6058], ["Te", "3a", 0, 0, 0.1924], ["Te", "3a", 0, 0, 0.4069], ["Te", "3a", 0, 0, 0.9106], ["Se", "3a", 0, 0, 0.3023], ["Se", "3a", 0, 0, 0.6919], ["Se", "3a", 0, 0, 0.7984]], "relaxed_in": "r²SCAN+rVV10", "starting_structure": "a calculated one from the Materials Project"}, "values": {"sites": {"Sb1": {"isomer_shift_mm_per_s": -6.63, "quadrupole_coupling_mm_per_s": 0.33, "Vzz_1e21_V_per_m2": -0.75, "asymmetry": 0, "Vzz_axis": "along c"}, "Sb2": {"isomer_shift_mm_per_s": -6.63, "quadrupole_coupling_mm_per_s": 0.35, "Vzz_1e21_V_per_m2": -0.8, "asymmetry": 0, "Vzz_axis": "along c"}}, "mean_isomer_shift_mm_per_s": -6.63}, "ground_state": {"method": "r²SCAN+rVV10", "program": "dft", "energy_above_hull_meV_per_atom": 2, "magnetic_order": "none"}, "notes_on_the_results": {"notes": ["By Löwdin's projections, Sb1's valence shell holds 1.93 s and 2.65 p electrons, of which the p orbital along the axis of Vzz holds 0.89 electrons, and the two across it 0.88 each on average; Sb2's valence shell holds 1.93 s and 2.65 p electrons, of which the p orbital along the axis of Vzz holds 0.89 electrons, and the two across it 0.88 each on average. These counts move charge from anions to cations, so they compare only between sites with like neighbours, and to about 0.03 electron. In our tests an imbalance of under 0.2 electron followed the gradient poorly. In a few test crystals an s electron was worth about −19 mm/s of shift, and a p electron +1."]}, "run_times": {"this_property": ["r²SCAN+rVV10 single point with electric field gradients (10 atoms, 169 k-points): 42 s on 4 vCPUs (AMD EPYC).", "r²SCAN+rVV10 single point (10 atoms, 169 k-points): 37 s on 4 vCPUs (AMD EPYC).", "Together these used 5.3 vCPU-minutes."]}}